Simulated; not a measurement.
{"formula": "SrNp(PO4)2", "space_group": "Cmce", "property": "electric field gradients and quadrupole couplings", "method": {"name": "r²SCAN+U (U = 1 eV on Np)", "program": "dft", "known_error": "In our tests on 74 crystals, none a known magnet or with a U, 83 quadrupole couplings lay typically 10% from the measured ones, but small ones can be far off, and in four salts with nearly degenerate d orbitals Fe's Mössbauer splittings were mostly 1.6 to 3 times too large."}, "notes": ["The gradients are for atoms at rest. Vzz is the tensor's principal value of largest size. A coupling is the size of eQVzz/h, for the isotope's tabulated quadrupole moment Q (Stone, IAEA, INDC(NDS)-0833, 2021). A site's number counts its element's sites in the structure's order.", "Spin–orbit coupling is left out, which can move the gradients at and beside Np. In our tests it moved some heavy elements' by next to nothing, and Bi's in Bi₂Se₃ by over half.", "The remaining notes are on the crystal's structure and ground state.", "The ground state's moments on neptunium are the spins alone, without the orbital moments that spin–orbit coupling brings. The real moments on neptunium, and their order, may be quite different, or they may vanish.", "With spin–orbit coupling a gap in r²SCAN+U is usually too narrow, so it needn't be nearer the real one than the gap without.", "r²SCAN+U can choose the wrong magnetic order, or give one to a crystal that really has none."], "caution": "The crystal's structure or ground state is in some doubt; see the notes after the results.", "structure": {"cell": {"a": 10.535, "b": 8.965, "c": 13.306}, "sites": [["Sr", "8e", 0.25, 0.0186, 0.25], ["Np", "8f", 0, 0.2276, 0.0925], ["P", "8d", 0.2736, 0, 0], ["P", "8f", 0, 0.1805, 0.8179], ["O", "8f", 0, 0.0086, 0.8132], ["O", "8f", 0, 0.2355, 0.9263], ["O", "16g", 0.116, 0.2368, 0.7583], ["O", "16g", 0.143, 0.0818, 0.5775], ["O", "16g", 0.1906, 0.1051, 0.0633]], "relaxed_in": "r²SCAN+U (U = 1 eV on Np)", "starting_structure": "a calculated one from the Materials Project"}, "values": {"sites": {"Sr": {"Vzz_1e21_V_per_m2": -2.89, "asymmetry": 0.27, "isotope": "87Sr", "quadrupole_coupling_size_MHz": 21.3, "highest_NQR_line_MHz": 3.54}, "Np": {"Vzz_1e21_V_per_m2": null}, "P1": {"Vzz_1e21_V_per_m2": 0.78, "asymmetry": 0.38}, "P2": {"Vzz_1e21_V_per_m2": -0.84, "asymmetry": 0.24}, "O1": {"Vzz_1e21_V_per_m2": 8.64, "asymmetry": 0.11, "Vzz_axis": "along b (towards a neighbouring P)", "isotope": "17O", "quadrupole_coupling_size_MHz": 5.35, "highest_NQR_line_MHz": 1.6}, "O2": {"Vzz_1e21_V_per_m2": 8.74, "asymmetry": 0.04, "Vzz_axis": "towards a neighbouring P", "isotope": "17O", "quadrupole_coupling_size_MHz": 5.41, "highest_NQR_line_MHz": 1.62}, "O3": {"Vzz_1e21_V_per_m2": 7.31, "asymmetry": 0.36, "Vzz_axis": "towards a neighbouring P", "isotope": "17O", "quadrupole_coupling_size_MHz": 4.52, "highest_NQR_line_MHz": 1.32}, "O4": {"Vzz_1e21_V_per_m2": 8.89, "asymmetry": 0.17, "Vzz_axis": "towards a neighbouring P", "isotope": "17O", "quadrupole_coupling_size_MHz": 5.5, "highest_NQR_line_MHz": 1.64}, "O5": {"Vzz_1e21_V_per_m2": 9.28, "asymmetry": 0.13, "Vzz_axis": "towards a neighbouring P", "isotope": "17O", "quadrupole_coupling_size_MHz": 5.75, "highest_NQR_line_MHz": 1.72}}}, "ground_state": {"method": "r²SCAN+U", "program": "dft", "energy_above_hull_meV_per_atom": 0, "magnetic_order": "ferromagnetic", "kind_of_order_is_decided_in_this_method": false}, "notes_on_the_results": {"notes": ["In 10²¹ V/m², Vzz comes out as +26.9 (asymmetry 0.61) at Np. That isn't given as a value, since the f shell may be partly filled, and this calculation can't be relied on for which of its orbitals are filled.", "By Löwdin's projections, O2's p orbital along the axis of Vzz holds 1.52 electrons, and the two across it 1.75 each on average; O4's p orbital along the axis of Vzz holds 1.53 electrons, and the two across it 1.75 each on average; O5's p orbital along the axis of Vzz holds 1.53 electrons, and the two across it 1.76 each on average. These counts move charge from anions to cations, so they compare only between sites with like neighbours, and to about 0.03 electron. In our tests such counts followed large changes of a gradient, but not always those of about 10%.", "The gradients are those of the magnetic state, whose order, uneven filling of the orbitals or slight distortion can give a site a gradient or an asymmetry that the structure's symmetry forbids. Where it makes a site's atoms differ, the largest is given. Vzz runs from +0.61 to +0.78 at P1. An NQR line leaves out the hyperfine field of that order, which would split it.", "The remaining notes are on the crystal's structure and ground state.", "The magnetic order is undecided, since the lowest states are too close to rank with confidence.", "The gap depends on the order: in r²SCAN+U and on the same k-points, another state, with opposed spins and no net moment, has a gap that is 0.09 eV wider.", "An order of the f orbitals shifts atoms by up to 0.03 Å, which is averaged out in the structure that is given.", "The electrons with a U may settle in several states, and this is the lowest that a search found in this cell.", "The ground state's band edges weren't searched for again with spin–orbit coupling, so its gap with that may be too wide."]}, "run_times": {"this_property": ["r²SCAN+U single point with electric field gradients (48 atoms, 72 k-points, spin-polarised): 6.2 min on 16 vCPUs (AMD EPYC).", "r²SCAN+U single point (48 atoms, 72 k-points, spin-polarised): 5.9 min on 16 vCPUs (AMD EPYC).", "Together these used 3.2 vCPU-hours."]}}